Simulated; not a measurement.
{"material": "amorphous SiO₂/largely crystalline HfO₂ with an oxide layer of B", "family": "dipole layers between amorphous silica and largely crystalline hafnia", "design": {"dopant": "B", "codopant": null, "share": 50}, "added_cations_1e14_per_cm2": {"B": 7.26}, "method": "Learned potentials made this structure. NEP89 quenched the two films, and PET-MAD relaxed them, and then, with every mass set to 25 u, melted the middle of the stack at 5000 K, held it at 3200 K for 4.5 ps, cooled it to 1400 K in 9 ps and then to 100 K, and relaxed it. r²SCAN at 500 eV (PAW, Γ point, dipole correction) then relaxed it for up to 12 steps, towards 0.12 eV/Å. Atoms tagged 0 stayed where the potentials put them, and those tagged 2 moved as one body. A threshold shift is the vacuum step of a blank, which is the same stack with a layer of HfO₂, less this stack's.", "check_against_measurements": "This method missed its check: for six elements, differences between mean shifts were 0.32 V off, where 0.25 was allowed and predicting no change gives 0.44. That supports a large change's direction, and not its size. The other quantities are unchecked. No measured shift was compared for B.", "limits": "There is no silicon channel, gate metal or fixed charge, and the layer was put at the interface by hand. The potentials have no explicit long-range electrostatics. PET-MAD's energies favour large dipoles more than r²SCAN's do, so it probably exaggerates differences between layers. The slab's free faces can set its gap.", "note": "This is one small glass. Its step scatters by about 0.8 V from glass to glass, so only the mean of many is a prediction. A state's shares are as the DFT code divides it among the atoms, and another division would give other shares.", "caution": "Some of these results are doubtful; see the notes after them.", "zero_of_the_shifts": "The blank only adds HfO₂ to HfO₂, which should shift nothing, yet its vacuum step lies 0.26 ± 0.05 V from that of the stack with no layer, for an unknown cause. So the zero of these shifts is unsure by about that much, and those from the blank were mostly more negative than the measured ones. This layer's mean shift is negative from the blank and positive from the stack with no layer, so the calculation doesn't show which way it moves a threshold.", "threshold_shift_of_all_cells_V": {"mean": -0.07, "standard_error": 0.08, "cells": 127, "mean_from_the_stack_with_no_layer": 0.189}, "r2SCAN": {"vacuum_step_hafnia_less_silica_eV": -0.331, "slab_gap_eV": 4.002, "highest_filled_state_shares": {"Si": 0.0, "O": 0.96, "Hf": 0.04, "B": 0.0}, "lowest_empty_state_shares": {"Si": 0.01, "O": 0.39, "Hf": 0.57, "B": 0.03}, "threshold_shift_V": -1.453, "largest_force_left_eV_per_angstrom": 0.086, "dopants": {"B": {"effective_coordination_number": 3.09, "oxygen_bond_angstrom": 1.381, "share_of_its_oxygens_on_Si": 0.33, "share_of_its_oxygens_on_Hf": 0.62}}, "Si_O_Si_bridges": 43, "oxygens_on_one_Si": 10, "O_O_bonds": 0}, "structure_from_the_learned_potentials": {"cell_angstrom": [10.5, 10.5, 29.0], "elements": "Si Si Si O O Si O Si O O O O O Si O Si O Si O O O Si O O Si O O O O O Si Si Si O Si Si O Si O O O O Si O Si O O O O O Si Si O O O Si Si O O O Si O O Si O O O O O O O O O O Hf O Hf Hf Hf O O Hf O O O O O O Hf Hf O Hf Hf O O Hf Hf O O Hf Hf Hf O O O Hf O Hf O Hf Hf O O O O O Hf O O Hf O O O O O O O O O O Hf O O O O O Hf O O Hf O O O Hf O O B O O O B B O O B O O O O B B O B B", "tags": "01111111100001010101110111110010001100111110011111000000000100001001011121112222112112211221212212122121211122121112112211112121121122212122222111111111111111111111", "positions_angstrom": [[6.223, 4.49, 6.713], [5.187, 4.43, 9.312], [8.744, 2.433, 11.022], [3.803, 5.97, 13.764], [2.609, 6.275, 17.912], [2.522, 5.336, 9.964], [1.068, 4.866, 9.495], [10.285, 4.997, 14.56], [0.457, 6.199, 13.668], [4.187, 0.811, 6.062], [7.568, 8.087, 6.164], [6.368, 3.982, 8.241], [7.666, 4.291, 5.965], [6.328, 10.208, 12.54], [9.73, 7.758, 7.645], [6.209, 3.863, 12.014], [4.166, 2.169, 8.257], [10.395, 7.549, 12.922], [9.373, 4.705, 7.9], [0.528, 7.791, 11.435], [2.417, 3.71, 13.893], [3.556, 10.398, 11.744], [4.89, 8.663, 6.518], [2.74, 0.724, 12.854], [7.656, 6.554, 11.847], [5.394, 5.949, 9.806], [8.009, 6.222, 10.254], [7.49, 2.88, 11.953], [3.679, 10.112, 8.356], [10.27, 10.38, 7.373], [7.462, 0.141, 9.548], [9.988, 9.17, 8.387], [6.169, 7.696, 6.973], [6.127, 0.39, 8.538], [6.588, 6.991, 9.886], [3.499, 4.565, 12.963], [9.416, 6.224, 5.616], [9.2, 7.764, 6.111], [9.574, 3.571, 10.257], [2.9, 4.867, 11.5], [4.811, 9.674, 12.494], [9.732, 1.778, 12.152], [1.634, 8.273, 10.321], [8.571, 9.499, 9.064], [10.389, 3.931, 8.912], [8.827, 7.118, 12.741], [8.331, 1.486, 9.772], [5.506, 3.533, 10.593], [2.486, 6.96, 9.87], [6.862, 5.286, 12.453], [9.216, 4.729, 6.269], [3.746, 9.859, 6.736], [6.428, 7.874, 8.597], [5.076, 3.48, 6.108], [2.205, 9.547, 6.195], [0.645, 10.102, 6.04], [0.906, 2.618, 6.37], [0.977, 9.071, 9.007], [0.717, 1.18, 5.568], [3.592, 4.589, 8.972], [3.995, 2.358, 6.636], [5.842, 6.102, 6.675], [2.51, 2.918, 6.244], [4.596, 0.791, 9.019], [4.221, 0.857, 10.584], [0.59, 2.769, 7.99], [10.373, 3.712, 5.694], [2.627, 9.3, 11.047], [10.183, 8.895, 5.345], [6.534, 7.689, 11.37], [7.459, 9.349, 13.296], [6.873, 10.421, 11.045], [9.827, 4.61, 21.833], [8.62, 1.103, 15.706], [9.974, 10.21, 15.223], [0.035, 8.862, 13.84], [1.078, 0.475, 22.126], [6.327, 8.383, 23.223], [2.823, 3.137, 23.225], [6.327, 9.857, 21.834], [1.602, 3.329, 18.834], [1.189, 9.965, 18.076], [6.326, 1.885, 21.641], [1.454, 0.711, 19.559], [4.89, 8.254, 19.366], [4.575, 1.84, 23.598], [1.077, 1.845, 23.598], [4.399, 0.592, 20.043], [4.576, 3.09, 16.582], [9.827, 3.139, 23.226], [2.828, 9.86, 21.84], [9.76, 7.062, 19.567], [6.324, 3.136, 23.225], [10.059, 3.69, 13.587], [1.077, 7.093, 23.599], [9.83, 8.388, 23.227], [2.869, 7.475, 19.39], [2.827, 1.887, 21.64], [4.401, 7.041, 15.851], [4.576, 0.473, 22.125], [4.574, 5.722, 22.119], [4.845, 10.108, 18.35], [6.33, 7.134, 21.636], [6.785, 0.006, 18.257], [8.073, 1.84, 23.597], [7.774, 9.058, 17.432], [6.277, 5.037, 18.655], [2.98, 2.055, 19.48], [8.078, 7.09, 23.592], [1.076, 5.726, 22.123], [6.503, 6.959, 19.468], [1.073, 4.287, 23.652], [7.164, 7.061, 17.465], [4.515, 5.763, 19.93], [0.88, 8.388, 19.277], [4.575, 4.281, 23.647], [7.668, 5.063, 16.863], [1.433, 0.031, 15.962], [9.833, 1.889, 21.642], [2.828, 8.386, 23.225], [1.058, 5.926, 19.955], [6.399, 1.888, 15.854], [5.962, 4.444, 16.113], [8.206, 8.393, 19.324], [8.075, 4.283, 23.648], [8.152, 5.929, 20.1], [9.829, 9.86, 21.839], [9.826, 9.601, 17.219], [2.966, 9.12, 18.059], [6.326, 4.607, 21.833], [1.122, 5.016, 18.061], [0.986, 4.688, 15.708], [4.578, 7.088, 23.592], [2.826, 7.137, 21.639], [9.837, 7.139, 21.639], [3.878, 1.351, 17.692], [8.076, 5.722, 22.121], [9.759, 5.793, 17.955], [2.824, 4.609, 21.837], [8.076, 0.472, 22.126], [4.579, 9.53, 23.65], [8.075, 9.532, 23.651], [1.079, 9.535, 23.655], [2.316, 1.34, 14.677], [4.348, 3.666, 18.63], [8.282, 8.849, 15.4], [5.722, 1.434, 14.706], [4.383, 1.622, 14.95], [6.274, 1.024, 13.554], [6.264, 7.81, 14.633], [7.803, 2.04, 16.213], [7.338, 8.641, 14.445], [8.91, 5.349, 15.3], [8.139, 3.084, 16.985], [10.188, 2.359, 13.302], [4.906, 3.71, 12.998], [0.32, 1.502, 14.193], [5.602, 9.022, 16.552], [3.441, 4.86, 15.799], [5.02, 4.771, 19.075], [5.41, 7.964, 15.707], [2.459, 2.858, 16.077], [3.942, 6.0, 15.124], [2.272, 4.07, 15.336]]}, "structure_after_r2SCAN": {"cell_angstrom": [10.5, 10.5, 29.0], "elements": "Si Si Si O O Si O Si O O O O O Si O Si O Si O O O Si O O Si O O O O O Si Si Si O Si Si O Si O O O O Si O Si O O O O O Si Si O O O Si Si O O O Si O O Si O O O O O O O O O O Hf O Hf Hf Hf O O Hf O O O O O O Hf Hf O Hf Hf O O Hf Hf O O Hf Hf Hf O O O Hf O Hf O Hf Hf O O O O O Hf O O Hf O O O O O O O O O O Hf O O O O O Hf O O Hf O O O Hf O O B O O O B B O O B O O O O B B O B B", "tags": "01111111100001010101110111110010001100111110011111000000000100001001011121112222112112211221212212122121211122121112112211112121121122212122222111111111111111111111", "positions_angstrom": [[6.223, 4.49, 6.713], [5.201, 4.406, 9.309], [8.806, 2.364, 11.0], [3.843, 5.871, 13.644], [2.874, 5.946, 17.752], [2.556, 5.308, 9.881], [1.081, 4.866, 9.455], [10.466, 4.828, 14.43], [0.601, 6.026, 13.51], [4.187, 0.811, 6.062], [7.568, 8.087, 6.164], [6.368, 3.982, 8.241], [7.666, 4.291, 5.965], [6.425, 10.048, 12.486], [9.73, 7.758, 7.645], [6.286, 3.775, 11.962], [4.166, 2.169, 8.257], [10.526, 7.377, 12.794], [9.373, 4.705, 7.9], [0.61, 7.625, 11.297], [2.526, 3.548, 13.76], [3.639, 10.27, 11.7], [4.89, 8.663, 6.518], [2.797, 0.566, 12.793], [7.736, 6.46, 11.773], [5.4, 5.919, 9.823], [8.028, 6.169, 10.161], [7.556, 2.785, 11.939], [3.679, 10.112, 8.356], [10.27, 10.38, 7.373], [7.47, 0.139, 9.516], [9.988, 9.17, 8.387], [6.169, 7.696, 6.973], [6.127, 0.39, 8.538], [6.604, 6.955, 9.865], [3.561, 4.462, 12.849], [9.416, 6.224, 5.616], [9.2, 7.764, 6.111], [9.62, 3.541, 10.272], [2.95, 4.808, 11.4], [4.895, 9.533, 12.434], [9.798, 1.627, 12.074], [1.698, 8.206, 10.23], [8.571, 9.499, 9.064], [10.389, 3.931, 8.912], [8.943, 6.99, 12.639], [8.341, 1.484, 9.722], [5.571, 3.463, 10.541], [2.56, 6.925, 9.713], [6.952, 5.192, 12.378], [9.216, 4.729, 6.269], [3.746, 9.859, 6.736], [6.428, 7.874, 8.597], [5.076, 3.48, 6.108], [2.205, 9.547, 6.195], [0.645, 10.102, 6.04], [0.906, 2.618, 6.37], [0.977, 9.071, 9.007], [0.717, 1.18, 5.568], [3.628, 4.558, 8.902], [3.995, 2.358, 6.636], [5.842, 6.102, 6.675], [2.51, 2.918, 6.244], [4.596, 0.791, 9.019], [4.265, 0.806, 10.588], [0.59, 2.769, 7.99], [10.373, 3.712, 5.694], [2.719, 9.184, 10.976], [10.183, 8.895, 5.345], [6.609, 7.617, 11.362], [7.575, 9.221, 13.247], [6.937, 10.338, 11.003], [10.15, 4.25, 21.664], [8.696, 0.749, 15.559], [10.159, 9.976, 15.109], [0.227, 8.696, 13.68], [1.402, 0.115, 21.957], [6.65, 8.023, 23.054], [3.146, 2.777, 23.056], [6.65, 9.497, 21.665], [1.877, 3.0, 18.728], [1.45, 9.644, 17.94], [6.65, 1.525, 21.471], [1.744, 0.359, 19.436], [5.175, 7.939, 19.172], [4.898, 1.48, 23.429], [1.4, 1.485, 23.429], [4.701, 0.265, 19.867], [4.75, 2.875, 16.463], [10.15, 2.779, 23.056], [3.152, 9.5, 21.67], [10.047, 6.725, 19.411], [6.647, 2.776, 23.056], [10.225, 3.518, 13.472], [1.4, 6.733, 23.43], [10.153, 8.028, 23.058], [3.15, 7.146, 19.218], [3.15, 1.527, 21.471], [4.631, 6.822, 15.716], [4.9, 0.113, 21.956], [4.898, 5.362, 21.95], [5.098, 9.811, 18.169], [6.653, 6.774, 21.467], [7.04, -0.286, 18.113], [8.396, 1.48, 23.427], [8.032, 8.774, 17.292], [6.594, 4.696, 18.526], [3.25, 1.719, 19.349], [8.401, 6.73, 23.423], [1.399, 5.366, 21.953], [6.794, 6.645, 19.322], [1.396, 3.927, 23.483], [7.397, 6.769, 17.302], [4.819, 5.439, 19.766], [1.154, 8.058, 19.102], [4.899, 3.921, 23.477], [7.878, 4.785, 16.716], [1.627, -0.2, 15.839], [10.156, 1.529, 21.473], [3.151, 8.026, 23.056], [1.358, 5.599, 19.787], [6.525, 1.63, 15.767], [6.16, 4.194, 15.978], [8.487, 8.057, 19.15], [8.398, 3.923, 23.479], [8.448, 5.604, 19.931], [10.152, 9.5, 21.669], [10.062, 9.347, 17.082], [3.227, 8.804, 17.885], [6.649, 4.247, 21.664], [1.391, 4.676, 17.928], [1.176, 4.54, 15.564], [4.902, 6.728, 23.423], [3.149, 6.777, 21.469], [10.161, 6.779, 21.47], [4.079, 1.056, 17.519], [8.399, 5.362, 21.952], [10.038, 5.459, 17.809], [3.147, 4.249, 21.668], [8.4, 0.112, 21.956], [4.902, 9.17, 23.481], [8.399, 9.172, 23.482], [1.402, 9.175, 23.486], [2.44, 1.161, 14.622], [4.638, 3.354, 18.495], [8.544, 8.533, 15.246], [5.843, 1.237, 14.609], [4.507, 1.436, 14.823], [6.392, 0.887, 13.443], [6.527, 7.499, 14.482], [7.951, 1.748, 16.065], [7.561, 8.389, 14.32], [9.092, 5.172, 15.157], [8.371, 2.803, 16.766], [10.311, 2.184, 13.22], [4.976, 3.628, 12.92], [0.439, 1.329, 14.113], [5.887, 8.77, 16.363], [3.649, 4.65, 15.624], [5.332, 4.447, 18.934], [5.671, 7.698, 15.546], [2.604, 2.705, 15.979], [4.098, 5.824, 14.988], [2.442, 3.902, 15.195]]}, "notes_on_the_results": {"known_limit": "The melt's height was fixed by an assumed volume for each oxide, mostly near its crystal's, so the added thickness largely repeats that input, and says little about which volumes suit a glass. Also, the blank's own HfO₂ opens about two Si–O–Si bridges a cell, and leaves about four more oxygens on one Si, so a gain in bridges against the blank needn't mean that a layer makes any. "}, "run_times": ["melt and quench of 2 cells with the learned potential PET-MAD, 64 runs (164 atoms): 2,351 to 4,803 s each on 4 vCPUs (AMD EPYC, Intel Xeon).", "r²SCAN relaxation, 128 runs (164 atoms): 96 to 655 s each on 16 vCPUs (AMD EPYC, Intel Xeon).", "HSE06 single point, 4 runs (164 atoms): 414 to 902 s each on 16 vCPUs (AMD EPYC, Intel Xeon)."]}